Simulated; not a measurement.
{"formula": "Er4Sb3", "space_group": "I-43d", "property": "phonon-limited electrical resistivity", "method": {"name": "Harmonic phonons and their coupling to the electrons by linear response in r²SCAN, without spin–orbit coupling, and then the Boltzmann equation, whose result our own script scales to the converged plasma energy", "program": "our DFT code", "known_error": "In our tests it gave 0.35 to 1.6 times the measured resistivities of 37 compounds, and typically 0.85 times, but no crystal in those tests has 4f moments."}, "notes": ["The mesh of phonons stands for a supercell 16 Å wide. The electrons' smearing of 0.4 eV, with which the phonons were calculated, can hide a weak charge-density wave. For the sums over the Fermi surface, the phonons and their coupling were interpolated onto a much denser mesh.", "The 4f moments of Er, which would scatter the carriers too, are left out.", "In our tests on 20 superconductors, λ in r²SCAN was typically 1.5 times the value inferred from experiment.", "The remaining notes are on the crystal's structure and ground state.", "Er is calculated as trivalent, with its 4f electrons held in the core, so their moment and levels are left out. Its PAW file is pslibrary's, regenerated with an added f projector that was set by agreement with VASP.", "The ground state's values with spin–orbit coupling are our DFT code's without it, plus the changes that VASP finds in r²SCAN, since our DFT code can't add it with our PAW files that hold 4f electrons in the core."], "caution": "Some of these results are doubtful; see the notes after them.", "structure": {"cell": {"a": 9.031}, "sites": [["Er", "16c", 0.0727, 0.0727, 0.0727], ["Sb", "12a", 0.375, 0, 0.25]], "relaxed_in": "r²SCAN+rVV10", "starting_structure": "a calculated one from the Materials Project"}, "values": {"resistivity_300K_microohm_cm": 120, "resistivity_rise_300K_percent_per_K": 0.34, "resistivity_77K_microohm_cm": 25, "resistivity_of_8nm_wire_along_best_of_three_axes_300K_microohm_cm": 140, "current_weighted_mean_free_path_300K_nm": 2.1, "drude_lifetime_300K_fs": 7.1, "electronic_thermal_conductivity_by_wiedemann_franz_300K_W_per_m_K": 6.1, "plasma_energy_eV": 2.4, "root_mean_square_fermi_speed_1e6_m_per_s": 0.25, "states_of_both_spins_at_fermi_level_per_eV_per_atom": 0.93, "electron_phonon_coupling_lambda": 0.56, "transport_electron_phonon_coupling": 0.59, "phonon_energy_below_which_half_of_the_transport_coupling_lies_meV": 9.5, "phonon_energy_below_which_half_of_the_resistivity_at_77K_lies_meV": 8.8}, "ground_state": {"method": "r²SCAN+rVV10", "program": "our DFT code", "energy_above_hull_meV_per_atom": 44, "magnetic_order_without_4f_moments": "none"}, "notes_on_the_results": {"notes": ["The values aren't for the structure given, but for the one to which it relaxes again in r²SCAN without dispersion forces, where its volume is 1.4% larger.", "In μΩ cm, the resistivity is 1207 times the transport coupling, λ_tr, over the square of the plasma energy in eV, times 0.98 for how fully 300 K excites the phonons, and times 0.98 for the rest: the current favours the states that scatter least, and the bands change within kT of the Fermi level. The rise with temperature and the value at 77 K are by Ziman's formula, which at 77 K lay 10 to 80% above the full Boltzmann equation in our tests.", "The mean free path is so short that a real crystal's resistivity would begin to saturate, below the value given. The wire is a square one along an edge of the cubic cell, whose walls scatter every electron diffusely. Wires in other directions may differ: in our two tests on cubic metals, they gave up to 7% more in NiAl, and about twice as much in ReO₃.", "The mean free path isn't scaled to the converged plasma energy, and its convergence with the mesh for the Fermi surface wasn't checked. With an eighth of the points on the mesh for the Fermi surface, the resistivity comes out 2% lower, and the wire's differs by 2%. The full mesh's density of states is within 3% of the converged one. The phonons' own mesh wasn't refined."]}, "run_times": {"this_property": ["Our DFT code, r²SCAN single point, 2 runs (14 atoms): 16 s (3×3×3 k-mesh) and 52 s (7×7×7 k-mesh) on 4 vCPUs (Intel Xeon).", "Our DFT code, r²SCAN relaxation (14 atoms, 5×5×5 k-mesh, 4 steps): 18 s on 16 vCPUs (Intel Xeon).", "Our DFT code, r²SCAN DFPT electron–phonon coupling with its ground state, Boltzmann resistivity and Eliashberg equations (14 atoms, 4×4×4 k-mesh, 2×2×2 q-mesh, 12×12×12 fine k- and q-mesh): 16 min on 60 vCPUs (Intel Xeon).", "Together these used 16 vCPU-hours."]}}